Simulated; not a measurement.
{"formula": "Zr3GeO8", "space_group": "I-42m", "property": "point defect", "of": {"defect": "Nb on Zr's site", "site": ["Zr", "2a", 0, 0, 0]}, "method": {"name": "DD-RSH-CAM supercell at one k-point, with the atoms relaxed from where r²SCAN left them after a search in PBEsol, and corrected for its size, with r²SCAN's changes of energy in a larger supercell of 144 atoms", "program": "VASP 6.6.1, with our DFT code for the band gap and the permittivities, and pydefect 0.10.1 for the correction", "known_error": "Seventeen donors' levels were 0.19 eV from measured ones on average, but the six deeper than 0.1 eV were 0.4 off and the worst 1.7; those tests had no larger supercell and no relaxation in the hybrid."}, "notes": ["Where Nb has a partly filled d or f shell, its levels are less sure, since its starting structures and spins are r²SCAN's, and a hybrid too can misplace such a shell.", "Each charge's spin was chosen in PBEsol, at a k-point that splits degenerate levels, so a higher one may be the true one. Only the nearest neighbours are listed, so longer bonds may be left out. An element's sites are numbered in the order in which the structure lists them.", "The remaining notes are on the crystal's structure and ground state.", "The gap in r²SCAN is typically 20 to 30% too narrow, by our tests."], "values": {"host_band_gap_eV": 6.74, "stable_charges": [1, 0, -1], "transition_levels": [{"charges": "+1/0", "above_valence_band_eV": 3.6, "below_conduction_band_eV": 3.14}, {"charges": "0/-1", "above_valence_band_eV": 5.29, "below_conduction_band_eV": 1.45}], "capture_of_a_carrier": {"charge_before": 0, "captures": "hole", "zero_phonon_line_eV": 3.6, "relaxation_energy_eV": 0.89, "mean_phonon_energy_meV": 76, "huang_rhys_factor": 11.6, "classical_barrier_to_nonradiative_capture_eV": 2.08, "emission_peak_if_radiative_eV": 2.71, "emission_width_at_300_K_eV": 0.64}}, "structure": {"cell": {"a": 5.015, "c": 10.493}, "sites": [["Zr", "2a", 0, 0, 0], ["Zr", "4d", 0, 0.5, 0.25], ["Ge", "2b", 0, 0, 0.5], ["O", "8i", 0.1961, 0.1961, 0.1598], ["O", "8i", 0.2132, 0.2132, 0.4113]], "relaxed_in": "r²SCAN", "starting_structure": "a measured one from the Crystallography Open Database"}, "ground_state": {"method": "r²SCAN", "program": "our DFT code", "energy_above_hull_meV_per_atom": 2, "magnetic_order": "none"}, "notes_on_the_results": {"notes": ["Charges from +1 to −1 were calculated, in a supercell of 60 atoms whose images lie 9.5 Å apart. There, at one mean-value k-point, away from Γ, VASP relaxed 19 defect structures with PBEsol, and then, with r²SCAN, the best at each charge that the defect held. A relaxation stops, often at its first step in the second functional, once it is predicted to gain under 4 meV more in the first or 8 meV in the second, and that gain is counted. One that runs out of steps may have up to 50 meV left. The size correction (after Kumagai and Oba) uses a static permittivity of 16 to 27 by axis. Each of two sites of Zr had its own search through the charges. The numbers here are for the site Zr1, on which the defect costs least in r²SCAN, to within 0.05 eV, at a charge of 0.", "VASP then relaxed the perfect cell and three of the defect's structures in DD-RSH-CAM, on the same lattice. The perfect cell's atoms moved by up to 0.02 Å, which gained 0.11 eV, and the defect's structures were given the same moves beforehand. The valence-band top is the perfect cell's highest level, moved by r²SCAN's step from its k-point to the true top, and the gap of 6.7 eV is DD-RSH-CAM's by our DFT code. DD-RSH-CAM's share of exact exchange falls from 100% at short range to 21% at long range, which is the inverse of the crystal's electronic permittivity, and is half way between at 0.3 Å. Where a band edge is made of d levels whose shell isn't full, DD-RSH-CAM's gap can be far too wide: by 1 to 3 eV in the monoxides from MnO to NiO (Liu et al., 2020, J. Phys.: Condens. Matter 32, 015502). In our tests it is 0.7 eV too wide in TiO₂, whose shell is empty, and in LiCoO₂, whose cobalt has no moment, it is 6.5 eV where HSE06 gives 4.2.", "With r²SCAN, VASP also relaxed the states that are stable or nearly so in a larger supercell, of 144 atoms whose images lie 11.9 Å apart, and corrected them likewise. That changed their energies by 0.00 eV at +1, 0.00 eV at 0 and +0.02 eV at −1. DD-RSH-CAM wasn't run in that cell, and its energies at those charges are given the same changes.", "As the Fermi level rises through the gap, the defect's charge goes from +1 to 0, then −1. (+1/0) lies 3.60 eV above the valence-band top and 3.14 eV below the conduction-band bottom. (0/−1) lies 5.29 eV above the valence-band top and 1.45 eV below the conduction-band bottom.", "Counting from the valence-band top, the study from r²SCAN's energies, in HSE06's gap of 5.7 eV, has (+1/0) at 3.39 eV; (0/−1) at 4.81 eV. That puts (+1/0) 2.34 eV and (0/−1) 0.91 eV below HSE06's conduction-band bottom.", "At a charge of +1, it has 8 O at 2.11 to 2.15 Å, where Zr had 8 O at 2.18 to 2.24 Å. At a charge of 0, with one unpaired electron and 94% of the atoms' spin on one Nb, it has 8 O at 2.13 to 2.26 Å, where Zr had 8 O at 2.18 to 2.24 Å. At a charge of −1, with two unpaired electrons and 94% of the atoms' spin on one Nb, it has 8 O at 2.22 to 2.32 Å, where Zr had 8 O at 2.18 to 2.24 Å.", "The defect's own relaxation in DD-RSH-CAM gained 0.01 eV at +1, 0.00 eV at 0 and 0.01 eV at −1.", "At a charge of 0 the defect can capture a hole from the valence-band top, which frees 3.60 eV. The atoms then move, by 1.5 amu^½ Å in mass-weighted distance, and give 0.89 eV to phonons, so the emission peaks at 2.71 eV. Of that relaxation, 0.39 eV is the correction for the cell's size, mostly for the ions' polarisation beyond it. The motion and its forces are only those within the cell. By the forces that set off that motion, the phonons' mean energy is 76 meV, and so the Huang–Rhys factor is 12. That makes the band 0.61 eV wide at half its height in the cold, and 0.64 eV at 300 K. The two states' parabolas cross 2.1 eV up, which is the classical barrier to capture without light. Any error in DD-RSH-CAM's gap passes into these energies. Stiff modes rule the phonons' mean energy, so the Huang–Rhys factor is a lower bound. This hybrid's light wasn't checked against measurement.", "The levels on the other site are only for information, and are from r²SCAN's energies in the first supercell, counted from HSE06's valence-band top. On Zr2 it costs 0.54 eV less in mid-gap, and has (+1/0) at 3.98 eV; (0/−1) at 4.46 eV."]}, "run_times": {"this_property": ["Our DFT code, r²SCAN DFPT permittivity and Born charges with their ground state (12 atoms, 75 k-points, 75-point k-mesh for the density and further k-points of its own for the field's response): 22 s on 4 vCPUs (Intel Xeon Platinum 8259CL).", "Our DFT code, RPA@r²SCAN dielectric matrix at one q-point with its ground state (12 atoms, 9 k-points, 1,184 empty bands, 150 eV screening cutoff): 29 s on 16 vCPUs (Intel Xeon).", "Our DFT code, DD-RSH-CAM single point (12 atoms, 75 k-points): 29 s on 16 vCPUs (Intel Xeon).", "Our DFT code, DD-RSH-CAM's screened stand-in single point with band energies (12 atoms, 75 k-points, bands at 6 k-points): 72 s on 16 vCPUs (AMD EPYC).", "Our DFT code, r²SCAN single point (12 atoms, 75 k-points): 4 s on 4 vCPUs (AMD EPYC 9R45).", "Our DFT code, HSE06 single point with band energies (12 atoms, 75 k-points, bands at 6 k-points): 53 s on 16 vCPUs (AMD EPYC).", "Our DFT code, r²SCAN single point with band energies (12 atoms, 147 k-points, bands at 4 k-points): 10 s on 4 vCPUs (Intel Xeon 6975P-C).", "Our DFT code, r²SCAN DFPT Γ-point phonons, permittivity and Born charges with their ground state (12 atoms, 75 k-points, 75-point k-mesh for the density and further k-points of its own for the field's response): 77 s on 4 vCPUs (Intel Xeon Platinum 8488C).", "pydefect, finite-size charge corrections, 25 runs: 2 s each on 4 vCPUs, summing to 50 s.", "Its runs, timed or not, include those on the perfect crystal, and the semilocal search for the defect's structures."]}}